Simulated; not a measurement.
{"formula": "Mg4Rh5Ge", "space_group": "P4/mmm", "property": "Bader charges", "method": {"name": "r²SCAN, with Bader's analysis of the density", "program": "our DFT code", "known_error": "In our tests on over 100 crystals, our DFT code's and VASP's mean charges of an element differed by 0.01 e in the median, and by about 0.3 e at most, in perchlorates, where our DFT code's match a calculation with all the electrons."}, "notes": ["Sites are numbered by element in the order of the structure's list, and are given only where an element's atoms differ by 0.05 e or more.", "A Bader charge is not an oxidation state: in a salt it's usually smaller, and in an alloy it also counts how the atoms share the space.", "Our own script averages the atoms' charges, and gives any maximum of the density on a bond between two like atoms of a non-metal or metalloid to those atoms.", "Electrons between the atoms, as in an electride, count as an atom's unless the density has a maximum there."], "structure": {"cell": {"a": 3.06, "c": 15.49}, "sites": [["Mg", "2g", 0, 0, 0.1002], ["Mg", "2g", 0, 0, 0.2986], ["Rh", "1c", 0.5, 0.5, 0], ["Rh", "2h", 0.5, 0.5, 0.2009], ["Rh", "2h", 0.5, 0.5, 0.4099], ["Ge", "1b", 0, 0, 0.5]], "relaxed_in": "r²SCAN", "starting_structure": "a calculated one from the Alexandria database"}, "values": {"mean_charges_e": {"Mg": 1.59, "Rh": -1.36, "Ge": 0.46}, "charges_of_unlike_sites_e": {"Rh1": -1.58, "Rh2": -1.67, "Rh3": -0.95}, "mean_basin_volumes_Å3": {"Mg": 5.1, "Rh": 22.4, "Ge": 12.4}}, "ground_state": {"method": "r²SCAN", "program": "our DFT code", "energy_above_hull_meV_per_atom": 73, "magnetic_order": "none"}, "run_times": {"this_property": ["Our DFT code, r²SCAN single point with Bader charges (10 atoms, 576 k-points): 35 s on 4 vCPUs (Intel Xeon)."]}}